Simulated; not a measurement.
{"formula": "K3SbBr2F6", "space_group": "C2/m", "property": "refractive index and optical absorption", "method": {"name": "r²SCAN by independent particles, moved to HSE06's gap, without excitons, local fields, phonons or spin–orbit coupling", "program": "dft", "known_error": "In our tests on 54 crystals with direct gaps over 1.2 eV, it missed the refractive index measured below the gap by 3% on average, while Abbe numbers were about a quarter too high, and absorption near the edge was often only half the measured."}, "notes": ["If p, d or f levels of Sb form a band edge, spin–orbit coupling mixes them, which can brighten a weak or forbidden transition, though not one that parity forbids, and can shrink the spread between polarisations.", "The onsets share the error of HSE06's gap. In our tests on 31 oxides and halides of Zn, Cd, Ga, In, Ge, Sn or Sb, HSE06's gap was nearly always narrower than the measured one, by 0.55 eV on average.", "The remaining notes are on the crystal's structure and ground state.", "The gap of a halide in r²SCAN is typically 25 to 35% too narrow, by our tests."], "caution": "Some of these results are doubtful; see the notes after them.", "structure": {"cell": {"a": 15.821, "b": 7.642, "c": 4.993, "beta": 93.89}, "sites": [["K", "2a", 0, 0, 0], ["K", "4f", 0.25, 0.25, 0.5], ["Sb", "2d", 0, 0.5, 0.5], ["Br", "4i", 0.1972, 0, -0.0044], ["F", "4i", 0.386, 0, 0.6023], ["F", "8j", 0.0301, 0.3208, 0.75]], "relaxed_in": "r²SCAN", "starting_structure": "a calculated one from the Alexandria database"}, "values": {"refractive_index_at_long_wavelengths": 1.47, "electronic_permittivity": 2.16, "refractive_index_at_589_nm": 1.49, "refractive_index_at_589_nm_by_polarisation": {"along b": 1.48, "perpendicular to the bc plane": 1.48, "along c": 1.5}, "birefringence_at_long_wavelengths": 0.016, "birefringence_at_589_nm": 0.017, "abbe_number": 40, "onset_of_direct_absorption_at_1_per_μm_eV": 4.14, "onset_above_band_gap_eV": 0.41, "onset_of_direct_absorption_at_10_per_μm_eV": 6.65, "direct_absorption_at_589_nm_per_μm": 0, "efficiency_of_an_ideal_solar_cell_0.5_μm_thick_by_direct_absorption_percent": 0.2}, "ground_state": {"method": "r²SCAN", "program": "dft", "energy_above_hull_meV_per_atom": 61, "magnetic_order": "none"}, "notes_on_the_results": {"notes": ["Every transition is moved up by 0.76 eV, which makes the least direct gap 3.73 eV, as in HSE06. That is also its band gap.", "The transition across r²SCAN's least direct gap, at Γ, is weak: its Kane energy 2|p|²/m is 0.19 eV, as a mean over polarisations. The first transition at that point whose mean Kane energy is 1 eV or more lies 2.88 eV higher.", "Direct absorption that is under 1 per μm, but can still matter in a thick piece, begins at the least direct gap of 3.73 eV.", "Some polarisation reaches 1 per μm at 3.75 eV, and at 4.32 eV all of them do, a spread of 0.57 eV. The first polarisation lies along b and the last along b, 0° apart. In between, the strongest absorption falls back to 1.2 per μm, at 4.12 eV.", "Up to 11 eV, the mean ε₂, smoothed by 0.1 eV, has peaks of 0.22 at 4.9 eV, 0.59 at 6.8 eV and 2.4 at 8.8 eV.", "Spin–orbit coupling, which is left out, narrows the least direct gap by 0.07 eV, and may move the onsets by as much."]}, "run_times": {"this_property": ["HSE06 single point with band energies (12 atoms, 36 k-points, bands at 4 k-points): 26 s on 16 vCPUs (Intel Xeon).", "r²SCAN single point with independent-particle optics (12 atoms, 60 k-points, 105 bands, k·p interpolation between the k-points): 69 s on 4 vCPUs (Intel Xeon).", "r²SCAN single point with independent-particle optics (12 atoms, 60 k-points, 1 k-point for the optics, 25 empty bands): 19 s on 4 vCPUs (Intel Xeon).", "Together these used 13 vCPU-minutes."]}}